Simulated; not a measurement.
{"formula": "HfTi5In4", "space_group": "P4/mmm", "property": "electric field gradients and quadrupole couplings", "method": {"name": "r²SCAN", "program": "dft", "known_error": "In our tests on 74 crystals, none a known magnet or with a U, 83 quadrupole couplings lay typically 10% from the measured ones, but small ones can be far off, and in four salts with nearly degenerate d orbitals Fe's Mössbauer splittings were mostly 1.6 to 3 times too large."}, "notes": ["The gradients are for atoms at rest. Vzz is the tensor's principal value of largest size. A coupling is the size of eQVzz/h, for the isotope's tabulated quadrupole moment Q (Stone, IAEA, INDC(NDS)-0833, 2021). A site's number counts its element's sites in the structure's order.", "Spin–orbit coupling is left out, which can move the gradients at and beside Hf and In. In our tests it moved some heavy elements' by next to nothing, and Bi's in Bi₂Se₃ by over half.", "The gradients are those of the magnetic state, whose order, uneven filling of the orbitals or slight distortion can give a site a gradient or an asymmetry that the structure's symmetry forbids. Where it makes a site's atoms differ, the largest is given. An NQR line leaves out the hyperfine field of that order, which would split it.", "The remaining notes are on the crystal's structure and ground state.", "r²SCAN can give a metal moments that are too large, or that the real one lacks, and can choose the wrong order."], "caution": "Some of these results are doubtful; see the notes after them.", "structure": {"cell": {"a": 2.997, "c": 21.639}, "sites": [["Hf", "1a", 0, 0, 0], ["Ti", "1d", 0.5, 0.5, 0.5], ["Ti", "2h", 0.5, 0.5, 0.0992], ["Ti", "2h", 0.5, 0.5, 0.3018], ["In", "2g", 0, 0, 0.2018], ["In", "2g", 0, 0, 0.4016]], "relaxed_in": "r²SCAN", "starting_structure": "a calculated one from the Alexandria database"}, "values": {"sites": {"Hf": {"Vzz_1e21_V_per_m2": -19.6, "asymmetry": 0.0, "isotope": "177Hf", "quadrupole_coupling_size_MHz": 1598, "highest_NQR_line_MHz": 342}, "Ti1": {"Vzz_1e21_V_per_m2": 3.44, "asymmetry": 0.0, "isotope": "49Ti", "quadrupole_coupling_size_MHz": 20.6, "highest_NQR_line_MHz": 4.41}, "Ti2": {"Vzz_1e21_V_per_m2": 1.38, "asymmetry": 0.0, "isotope": "49Ti", "quadrupole_coupling_size_MHz": 8.23, "highest_NQR_line_MHz": 1.76}, "Ti3": {"Vzz_1e21_V_per_m2": 0.39, "asymmetry": 0.0, "isotope": "49Ti", "quadrupole_coupling_size_MHz": 2.36, "highest_NQR_line_MHz": 0.505}, "In1": {"Vzz_1e21_V_per_m2": -12.6, "asymmetry": 0.0, "Vzz_axis": "along c", "isotope": "115In", "quadrupole_coupling_size_MHz": 235, "highest_NQR_line_MHz": 39.1}, "In2": {"Vzz_1e21_V_per_m2": -13.1, "asymmetry": 0.0, "Vzz_axis": "along c", "isotope": "115In", "quadrupole_coupling_size_MHz": 245, "highest_NQR_line_MHz": 40.8}}}, "ground_state": {"method": "r²SCAN", "program": "dft", "energy_above_hull_meV_per_atom": 35, "magnetic_order": "antiferromagnetic", "kind_of_order_is_decided_in_this_method": false}, "notes_on_the_results": {"notes": ["By Löwdin's projections, In1's p orbital along the axis of Vzz holds 1.05 electrons, and the two across it 0.76 each on average; In2's p orbital along the axis of Vzz holds 1.04 electrons, and the two across it 0.76 each on average. These counts move charge from anions to cations, so they compare only between sites with like neighbours, and to about 0.03 electron. In our tests such counts followed large changes of a gradient, but not always those of about 10%.", "At Hf, Ti1, Ti2 and Ti3, a coarser mesh of k-points may change the gradient by up to a quarter, or by 0.04 × 10²¹ V/m² where it is small.", "The remaining notes are on the crystal's structure and ground state.", "The magnetic order is undecided, since the lowest states are too close to rank with confidence."]}, "run_times": {"this_property": ["r²SCAN single point with electric field gradients, 2 runs (20 atoms, spin-polarised): 2.8 min (288 k-points) and 3.9 min (450 k-points) on 16 vCPUs (AMD EPYC).", "r²SCAN single point (20 atoms, 288 k-points, spin-polarised): 3.0 min on 16 vCPUs (AMD EPYC).", "Together these used 2.6 vCPU-hours."]}}